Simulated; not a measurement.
{"formula": "CrIr2", "space_group": "Pnma", "property": "electric field gradients and quadrupole couplings", "method": {"name": "r²SCAN", "program": "dft", "known_error": "These runs use the DFT code's usual PAW data, as the ground state did."}, "notes": ["The gradients are for atoms at rest. Vzz is the tensor's principal value of largest size. A coupling is the size of eQVzz/h, for the isotope's tabulated quadrupole moment Q (Stone, IAEA, INDC(NDS)-0833, 2021). A site's number counts its element's sites in the structure's order.", "Spin–orbit coupling is left out, which can move the gradients at and beside Ir. In our tests it moved some heavy elements' by next to nothing, and Bi's in Bi₂Se₃ by over half.", "The gradients are those of the magnetic state, whose order, uneven filling of the orbitals or slight distortion can give a site a gradient or an asymmetry that the structure's symmetry forbids. Where it makes a site's atoms differ, the largest is given. An NQR line leaves out the hyperfine field of that order, which would split it.", "The remaining notes are on the crystal's structure and ground state.", "r²SCAN puts the magnetic metals Cr, Fe and Co too low in energy beside many of their compounds, so one that has been made can seem unstable, most of all where that element is among its competing phases.", "r²SCAN can give a metal moments that are too large, or that the real one lacks, and can choose the wrong order."], "caution": "Some of these results are doubtful; see the notes after them.", "values": {"sites": {"Cr": {"Vzz_1e21_V_per_m2": 0.37, "asymmetry": 0.14, "isotope": "53Cr", "quadrupole_coupling_size_MHz": 1.36, "highest_NQR_line_MHz": 0.682}, "Ir1": {"Vzz_1e21_V_per_m2": -4.87, "asymmetry": 0.81, "Vzz_axis": "along b", "isotope": "191Ir", "quadrupole_coupling_size_MHz": 96.2, "highest_NQR_line_MHz": 53.1}, "Ir2": {"Vzz_1e21_V_per_m2": -3.94, "asymmetry": 0.39, "Vzz_axis": "along b", "isotope": "191Ir", "quadrupole_coupling_size_MHz": 77.8, "highest_NQR_line_MHz": 39.9}}}, "structure": {"cell": {"a": 4.707, "b": 4.269, "c": 8.119}, "sites": [["Cr", "4c", 0.1676, 0.25, 0.1642], ["Ir", "4c", 0.1606, 0.25, 0.8324], ["Ir", "4c", 0.1642, 0.25, 0.4978]], "relaxed_in": "r²SCAN", "starting_structure": "a calculated one from the Alexandria database"}, "ground_state": {"method": "r²SCAN", "program": "dft", "energy_above_hull_meV_per_atom": 71, "magnetic_order": "antiferromagnetic"}, "notes_on_the_results": {"notes": ["By Löwdin's projections in the DFT code, Ir1's d orbitals hold 7.87 electrons, and dxy + dx²−y² − (dxz + dyz)/2 − dz² is −0.02, with z along the axis of Vzz; Ir2's d orbitals hold 7.88 electrons, and dxy + dx²−y² − (dxz + dyz)/2 − dz² is +0.08, with z along the axis of Vzz. These counts move charge from anions to cations, so they compare only between sites with like neighbours, and to about 0.03 electron. A positive imbalance makes Vzz more positive, but uneven p orbitals, which aren't counted, often outweigh it.", "The gradient at Ir1 and Ir2 is less sure than the known error says.", "At Cr, a coarser mesh of k-points may change the gradient by up to a quarter, or by 0.04 × 10²¹ V/m² where it is small.", "Where the asymmetry is near 1, Vzz's sign and axis say little."]}, "run_times": {"this_property": ["r²SCAN single point with electric field gradients (12 atoms, 1,100 k-points, spin-polarised): 3.6 min on 16 vCPUs (Intel Xeon).", "r²SCAN single point with electric field gradients on a coarser k-mesh as a check (12 atoms, 560 k-points, spin-polarised): 11 min on 4 vCPUs (Intel Xeon).", "r²SCAN single point (12 atoms, 560 k-points, spin-polarised): 1.7 min on 16 vCPUs (AMD EPYC).", "Together these used 2.2 vCPU-hours."]}}